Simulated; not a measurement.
{"formula": "Re2PCl13", "space_group": "P2_1/m", "property": "orbital make-up of the electronic states", "method": {"name": "r²SCAN+rVV10, with Löwdin's projections of the states", "program": "our DFT code", "known_error": "In our tests on 61 crystals, our DFT code and VASP agreed within 0.05 eV on a centre and 1 point on a share nine times in ten, but another choice of orbitals often changes a share by 10 to 60% of itself, and typically moves a centre by 0.1 eV, or by 0.3 for an early metal's d and 0.7 for a metal's p."}, "notes": ["Our DFT code projects the states on free atoms' orbitals, made orthogonal by Löwdin's method, and our own script averages over energy, so counts and shares are approximate.", "A shell's centre is the mean energy of the middle 80% of its filled states, over all its element's atoms, and its marks are the means around their 10% and 90% points. Its count includes its share of the bonds, so a formally empty shell has one too.", "Energies are from the valence-band top, and states are counted down to −12 eV, or −17 for P 3p and Cl 3p. A shell may have gaps between its marks, so its centre is a mean and needn't be a level. Weight in a distant band can pull a mark far out, and the centre too.", "The shares of the highest filled and the lowest empty state are means over any states that are degenerate with them. Those within 0.3 eV can differ, since a flatter band nearby can outweigh that state.", "The rest of the states lies in shells that aren't named, such as most elements' outer s, or in no orbital, as between the atoms. Most metals' empty p shells aren't projected on, so their neighbours' counts and shares take in part of that weight.", "These states are calculated without spin–orbit coupling, which would split Re 5d.", "The remaining notes are on the crystal's structure and ground state.", "Without a U, the gap in r²SCAN+rVV10 of a compound with moments on an open d shell can be several times too narrow.", "With spin–orbit coupling a gap in r²SCAN+rVV10 is usually too narrow, so it needn't be nearer the real one than the gap without.", "The magnetic orders were compared without spin–orbit coupling, which is strong on Re, and can change which is lowest.", "r²SCAN+rVV10 can choose the wrong magnetic order, or give one to a crystal that really has none."], "values": {"filled_shells": {"Re 5d": {"electrons_per_atom": 5.0, "centre_eV": -3.32, "lower_mark_eV": -5.5, "upper_mark_eV": -0.1}, "P 3p": {"electrons_per_atom": 1.6, "centre_eV": -7.82, "lower_mark_eV": null, "upper_mark_eV": -6.7}, "Cl 3p": {"electrons_per_atom": 5.2, "centre_eV": -3.43, "lower_mark_eV": -6.2, "upper_mark_eV": -1.3}}, "shares_within_0.3_eV_of_the_valence_band_top_percent": {"Re 5d": 51, "Cl 3p": 47, "the rest": 1}, "shares_within_0.3_eV_of_the_conduction_band_bottom_percent": {"Re 5d": 71, "Cl 3p": 24, "the rest": 4}, "shares_of_the_highest_filled_state_percent": {"Re 5d": 50, "Cl 3p": 48, "the rest": 1}, "shares_of_the_lowest_empty_state_percent": {"Re 5d": 71, "Cl 3p": 23, "the rest": 5}}, "structure": {"cell": {"a": 8.596, "b": 10.427, "c": 9.301, "beta": 99.82}, "sites": [["Re", "2e", 0.1713, 0.25, 0.095], ["Re", "2e", 0.3255, 0.25, 0.8653], ["P", "2e", 0.7431, 0.25, 0.5084], ["Cl", "2e", 0.1958, 0.25, 0.6248], ["Cl", "2e", 0.4579, 0.25, 0.1157], ["Cl", "2e", 0.5136, 0.25, 0.4786], ["Cl", "2e", 0.8227, 0.25, 0.7165], ["Cl", "2e", 0.8998, 0.25, 0.0699], ["Cl", "4f", 0.1473, 0.0806, 0.9145], ["Cl", "4f", 0.1846, 0.5976, 0.5833], ["Cl", "4f", 0.1937, 0.0934, 0.2719], ["Cl", "4f", 0.4944, 0.0915, 0.818]], "relaxed_in": "r²SCAN+rVV10", "starting_structure": "a measured one from the Crystallography Open Database"}, "ground_state": {"method": "r²SCAN+rVV10", "program": "our DFT code", "energy_above_hull_meV_per_atom": 0, "magnetic_order": "antiferromagnetic"}, "notes_on_the_results": {"notes": ["Part of P 3p lies far down, among the s bands, which pull its lower mark down to −7.9 eV, so that isn't given as a value."]}, "run_times": {"this_property": ["Our DFT code, r²SCAN+rVV10 single point with density of states (32 atoms, 3×3×3 k-mesh, 252-point k-mesh for the density of states, spin-polarised): 6.3 min on 16 vCPUs (AMD EPYC)."]}}